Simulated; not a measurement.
{"series": "Substitutional Se at the 30° Shockley partial in diamond-cubic elements", "what_changes": "the host", "about": "These values are gathered from the members' own records, and the series may have further members that aren't given here. A pair of members is compared in the methods that have both. The methods disagree on it if two put it in opposite orders, each by more than any stated margin, and it's otherwise too close to tell if one is within that margin. Signs are counted likewise. A percentage is null where the mean size is within the margin. Agreement between methods doesn't show that they're right.", "quantities": [{"quantity": "the binding energy at the best place found, with the Fermi level at mid-gap unless a note says otherwise, in eV (positive for attraction)", "methods_and_checks": ["Plane-wave PAW DFT, on periodic arrays of dislocations 1 to 4 nm apart. r²SCAN relaxed the structures, and the other methods are single points. This kind of calculation missed its small check against measurements. In Si, r²SCAN binds neutral O 44% and neutral B 90% more strongly than measured, and neutral Au 53% more weakly, though measurements average over sites. A weaker check of sites, mostly against images of nitride alloys, passed with 9 of 10: in eight cases in GaN, AlN and diamond (four from one experiment) r²SCAN puts the solute on the observed side of the core, as its size alone would, and in GaN it picks the dislocation that gathers more Al, but not the one that gathers more Mg. Binding energies in other hosts, and the charge levels, are unchecked."], "members": [{"member": "Si", "note": "Its charge is 0 at the core and +1 in the perfect crystal.", "r²SCAN": 0.76, "HSE06": 0.74, "dielectric-dependent r²SCAN hybrid": 0.78}, {"member": "Ge", "note": "Its charge is 0 at the core and +1 in the perfect crystal. Its record lists doubts.", "r²SCAN": 0.92, "HSE06": 0.98, "dielectric-dependent r²SCAN hybrid": 0.95}], "agreement": {"margin": 0.03, "all methods": {"on_each_member's_sign": {"agree": 2, "disagree": 0}, "on_each_pair's_order": {"agree": 1, "disagree": 0}}, "HSE06 against r²SCAN": {"on_each_member's_sign": {"agree": 2, "disagree": 0}, "on_each_pair's_order": {"agree": 1, "disagree": 0}, "mean_difference": 0.02, "mean_absolute_difference_as_percent_of_the_mean_size": 4.8, "mean_absolute_difference_in_changes_between_members_as_percent_of_their_mean_size": 50.0}, "dielectric-dependent r²SCAN hybrid against r²SCAN": {"on_each_member's_sign": {"agree": 2, "disagree": 0}, "on_each_pair's_order": {"agree": 1, "disagree": 0}, "mean_difference": 0.025, "mean_absolute_difference_as_percent_of_the_mean_size": 3.0, "mean_absolute_difference_in_changes_between_members_as_percent_of_their_mean_size": 6.2}}}]}